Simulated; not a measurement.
{"formula": "K2LiGaF6", "space_group": "Fm-3m", "property": "point defect", "of": {"defect": "Ni on Li's site"}, "method": {"name": "r²SCAN supercell at one k-point, searched from several starting structures in PBEsol, relaxed in VASP, given its energies by single points in our DFT code, corrected for its size, and set against HSE06's band edges", "program": "VASP 6.6.1 for the supercells' structures, with our DFT code for their energies, our DFT code for the band edges and the permittivity, and pydefect 0.10.1 for the correction", "known_error": "Twenty-nine levels of Ti to Cu, nearly all in tetrahedral semiconductors, were 0.2 eV from measured ones on average, but both in gaps of over 3.5 eV were 0.8 too high; formation energies were 0.5 eV off for Schottky and Frenkel pairs, nearly all in halides, and a like calculation of neutral oxygen vacancies was 0.8 eV off. All those tests but the oxygen vacancies' had VASP's energies for the supercells, and not our DFT code's. The cells weren't relaxed again in our DFT code, which would usually change the energies only slightly. A capture's relaxation and emission peak are more sensitive to that."}, "notes": ["Where Ni has a partly filled d or f shell, its levels are less sure, since r²SCAN misplaces such a shell.", "The remaining notes are on the crystal's structure and ground state.", "The gap of a halide in r²SCAN is typically 25 to 35% too narrow, by our tests."], "caution": "Some of these results are doubtful; see the notes after them.", "structure": {"cell": {"a": 7.926}, "sites": [["K", "8c", 0.25, 0.25, 0.25], ["Li", "4a", 0, 0, 0], ["Ga", "4b", 0.5, 0.5, 0.5], ["F", "24e", 0.2604, 0, 0]], "relaxed_in": "r²SCAN", "starting_structure": "a calculated one from the Materials Project"}, "values": {"host_band_gap_eV": 9.03, "stable_charges": [3, 2, 1, 0, -1], "further_charges_may_be_stable": true, "transition_levels": [{"charges": "+3/+2", "above_valence_band_eV": 1.0, "below_conduction_band_eV": 8.03}, {"charges": "+2/+1", "above_valence_band_eV": 1.58, "below_conduction_band_eV": 7.45}, {"charges": "+1/0", "above_valence_band_eV": 6.92, "below_conduction_band_eV": 2.11}, {"charges": "0/-1", "above_valence_band_eV": 8.8, "below_conduction_band_eV": 0.23}], "formation_energy_with_fermi_level_at_valence_band_top_eV": {"+3": -7.44, "+2": -6.44, "+1": -4.86, "0": 2.06, "-1": 10.86}, "formation_energy_with_fermi_level_in_mid_gap_eV": -0.35, "growth_for_these_energies": {"favours_the_defect": "most", "chemical_potentials_from_elements_at_0_K_eV": {"Ni": 0.0, "Li": -3.24}, "in_equilibrium_with": ["elemental Ni", "solid K₂GaF₅ (structure by analogy)", "solid KGaF₄ from the Materials Project", "solid KNiF₃ from the Materials Project"]}, "unpaired_electrons": {"+3": 0, "+2": 1, "+1": 2, "0": 1, "-1": 0}, "capture_of_a_carrier": {"charge_before": 0, "captures": "hole", "zero_phonon_line_eV": 6.92, "relaxation_energy_eV": 1.62, "mean_phonon_energy_meV": 57, "huang_rhys_factor": 28.1, "classical_barrier_to_nonradiative_capture_eV": 4.35, "emission_peak_if_radiative_eV": 5.31, "emission_width_at_300_K_eV": 0.8}}, "ground_state": {"method": "r²SCAN", "program": "our DFT code", "energy_above_hull_meV_per_atom": 0, "magnetic_order": "none"}, "notes_on_the_results": {"notes": ["Charges from +3 to −1 were calculated, in a supercell of 60 atoms whose images lie 9.7 Å apart. There, at one mean-value k-point, away from Γ, VASP relaxed 26 defect structures with PBEsol, and then, with r²SCAN, the best at each charge that the defect held. A relaxation stops, often at its first step in the second functional, once it is predicted to gain under 4 meV more in the first or 8 meV in the second, and that gain is counted. One that runs out of steps may have up to 50 meV left. The size correction (after Kumagai and Oba) uses a static permittivity of 7.3.", "Aligned by the mean electrostatic potential, HSE06's valence-band top lies 1.11 eV below r²SCAN's, and its conduction-band bottom 0.34 eV above r²SCAN's, whose gap is 7.58 eV with the supercell's settings. Unless it is said below, a deep level stays put while those edges move, so its depth changes by that edge's shift.", "The formation energies and levels are from single points in our DFT code with r²SCAN, at the same k-point, on the structures that VASP relaxed: the perfect cell's and the defect's at charges of +3, +2, +1, 0 and −1. The elements' energies are our DFT code's too, as the chemical potentials are. The structures, the spins, the orbitals that decide which states count and the relaxation that follows a capture are VASP's. So are r²SCAN's own gap and band edges above, and the energy by which the perfect crystal traps a carrier, which therefore compares only roughly with the energies here.", "At a charge of +1, with two unpaired electrons and 89% of the atoms' spin on one Ni, it has 6 F at 2.01 Å, where Li had 6 F at 2.06 Å. At a charge of 0, with one unpaired electron and 92% of the atoms' spin on one Ni, it has 6 F at 2.07 to 2.18 Å, where Li had 6 F at 2.06 Å. At a charge of +2, with one unpaired electron and 79% of the atoms' spin on one Ni, it has 6 F at 1.82 to 1.99 Å, where Li had 6 F at 2.06 Å. At a charge of +3, it has 6 F at 1.79 Å, where Li had 6 F at 2.06 Å. At a charge of −1, it has 2 F at 1.84 Å, where Li had 6 F at 2.06 Å (of which 4 F are now 2.53 to 3.08 Å away), and lies 1.2 Å off the site.", "At a charge of 0 the defect can capture a hole from the valence-band top, which frees 6.92 eV. The atoms then move, by 2.7 amu^½ Å in mass-weighted distance, and give 1.62 eV to phonons, so the emission peaks at 5.31 eV. Of that relaxation, 0.71 eV is the correction for the cell's size, mostly for the ions' polarisation beyond it. The motion and its forces are only those within the cell. By the forces that set off that motion, the phonons' mean energy is 57 meV, and so the Huang–Rhys factor is 28. That makes the band 0.72 eV wide at half its height in the cold, and 0.80 eV at 300 K. The two states' parabolas cross 4.4 eV up, which is the classical barrier to capture without light. Any error in HSE06's gap passes into these energies. Stiff modes rule the phonons' mean energy, so the Huang–Rhys factor is a lower bound. This isn't the light of a transition within Ni's own d or f shells, which wasn't calculated. The hole is taken from its band's edge, though by this method it first traps itself in this crystal, by 1.59 eV, which would lower the zero-phonon line by as much. In our tests in GaN, this method's emission peaks were 0.15 to 0.9 eV too low.", "F₂ is taken as no richer than at 1000 K and 1 bar, and all else is at 0 K. With the Fermi level less than 4.86 eV above the valence-band top its energy is below zero, so it would form until it had pushed the Fermi level back.", "The size correction reaches 2.4 eV, so the energy at a charge of +3 is less sure. The level (+3/+2) lies inside r²SCAN's own valence band, and would leave the gap if it moved with that edge to HSE06's. The level (0/−1) lies inside r²SCAN's own conduction band, and would leave the gap if it moved with that edge to HSE06's. By this method, the last hole at a charge of +3 and +2 is bound hardly more deeply, if at all, than one that traps itself in the perfect crystal, which gains 1.59 eV with its self-interaction avoided. So it may belong or pass to the host, and those charges may not be stable. By this method, the last electron at a charge of −1 is bound hardly more deeply, if at all, than one that traps itself in the perfect crystal, which gains 1.52 eV with its self-interaction avoided. So it may belong or pass to the host, and that charge may not be stable. No charge more positive than +3 was calculated, though it may reach one, so a level may be missing, and the formation energy too high. Only the nearest neighbours are listed, so longer bonds may be left out. HSE06 often makes so wide a gap too narrow, by a few tenths of an eV or, in the widest, by over 2 eV, so levels may lie further from one edge or both than is given, and one just inside the true gap may be missed. The edges' error also passes into the formation energies of charged states, and of those with a shallow or localised carrier."]}, "run_times": {"this_property": ["Our DFT code, r²SCAN single point, 7 runs: from 4 s (10 atoms, 4×4×4 k-mesh) to 81 s (60 atoms, 1 k-point, spin-polarised, charged cell) on 4 vCPUs (Intel Xeon), summing to 3.8 min.", "Our DFT code, HSE06 single point (10 atoms, 4×4×4 k-mesh): 14 s on 16 vCPUs (Intel Xeon).", "Our DFT code, r²SCAN single point with band energies (10 atoms, 5×5×5 k-mesh, bands at 4 k-points): 8 s on 4 vCPUs (Intel Xeon).", "Our DFT code, r²SCAN DFPT Γ-point phonons, permittivity and Born charges with their ground state (10 atoms, 4×4×4 k-mesh, further k-points of its own for the field's response): 56 s on 4 vCPUs (Intel Xeon).", "pydefect, finite-size charge corrections, 30 runs: 2 to 4 s each on 4 vCPUs (Intel Xeon), summing to 83 s.", "Its runs, timed or not, include those on the perfect crystal, and any on an element, but not those behind its hull of competing phases."]}}